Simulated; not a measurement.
{"film": "amorphous In–Ga–Zn oxide (In:Ga:Zn = 1:1:4)", "defect": "one added H", "method": "Plane-wave PAW DFT in VASP 6.6.1, with the potentials In_d, Ga_d_GW, Zn, O and H, at 450 eV, in a periodic amorphous cell of about 72 metal atoms, made self-consistent at the one k-point (¼, ¼, ¼). Each run begins with a rough one in PBEsol, which in a charged cell gives a BRMIX warning, as it starts from neutral atoms. Every run is a single point at a structure that r²SCAN relaxed in our DFT code, in a cell that a learned potential had quenched. A defect's structure is a minimum from a search about one site. It needn't be the lowest there, nor its charge the stable one. The cell has one defect for about 100 O, and a uniform background cancels any charge. Its O are matched to the perfect film's by the least movement, which also names any vacant site, and a distance from the defect is from the nearest of that site and its H. r²SCAN and LAK are meta-GGAs, and HSE06 is a screened hybrid. A shift is a core electron's binding energy, as XPS sees it, less its element's mean in the perfect cell. An initial-state shift has no hole, and is that of the depth of r²SCAN's 1s level, for the metals too. A shift with the hole comes from the cost in total energy of taking an electron from one atom's O 1s, In 3d, Ga 2p or Zn 2p shell and out of the cell, while the valence electrons relax, without spin, and the atoms and the other core electrons are held. That cost less the 1s level's depth is set against its mean over eight O, or two atoms of that metal, drawn at random from the perfect cell, and the difference is added to the initial-state shift. A defect's cell is aligned with the perfect one on the levels of the half of the atoms that lie furthest from the defect. The atoms described are any hydroxyl's O, the nearest metal to any H on metal and, where electrons are trapped, the nearby metal or pair of metals whose spheres gain most s electrons in r²SCAN. Beside an H, those must also match the metals that hold the electrons in our DFT code. If that leaves no O or no metal, the most changed one is added, which is that within 4 Å whose 1s level the defect moves most, up or down. In, Ga and Zn count as bonded to O within 2.65, 2.35 and 2.5 Å, and to H within 2.45, 2.2 and 2.25, and H to O within 1.3.", "film's_making": "The film is modelled by 6 cubic, periodic and stoichiometric cells of 156 atoms, with no surface and no hydrogen of their own. A learned potential cooled each from a melt, at 10 K/ps from 1,900 to 700 K, at no pressure. 2 more of this film's cells were dropped for beginning to crystallise. r²SCAN relaxed the cells to zero pressure, though a cube keeps a shear stress of about 1 GPa, and aged them: it put a vacancy (neutral, and +2) or a proton at each O, or a hydride beside each metal atom, relaxed, undid that and relaxed again, and kept any form that was over 0.04 eV lower with no O–O or metal–metal bond. A wider search can still find lower ones. A sputtered or ALD film isn't made so, and its structure may differ.", "known_errors": "An initial-state shift can have the wrong sign beside a defect: in our first 450 or so defects, r²SCAN's hole added 0.4 to 1.0 eV at a hydroxyl, and took 0.3 to 1.0 eV from a metal with trapped electrons, 0.2 ± 0.1 from a hydride's metal and 0.1 ± 0.2 from an O beside a vacancy. Beside a charged defect that was alone, with no free carriers, the shifts would be roughly 0.2 eV higher for each positive charge and lower for each negative one, which can be 100% of them, and that isn't added. The few drawn atoms leave the zero of the shifts with a hole unsure by about 0.04 eV, or 8% of a shift of 0.5 eV. In five defects' cells, a cutoff of 600 eV or four k-points moved r²SCAN's shifts by at most 0.01 eV, or 2% of their mean size. Between gases, such shifts were within about 5% of those of PySCF with all electrons, though each metal had only two or three gases. No larger cell was tried, and no second code has repeated a film.", "lab_check": "Against hydroxyls' measured O 1s shifts in eight crystalline hydroxides and oxyhydroxides, r²SCAN's were 14% (0.16 eV) off on average, mostly too small, which passes our bar of 25%. LAK's and HSE06's were 12% off. In amorphous InGaZnO₄, ZnGa₂O₄ and ZnAl₂O₄, seven separations of O 1s from a metal's line, less the same in that metal's own oxide, were 92% (0.23 eV) off in r²SCAN, which misses that bar, though the sources themselves scatter by 0.1 to 0.3 eV. The shifts of metal–metal bonds in GaSe and InSe had the right sign and were 33% too small, but are too few for a test. No shift at a vacancy or a hydride was checked.", "series": "XPS shifts: added H atoms in amorphous In–Ga–Zn oxide (In:Ga:Zn = 1:1:4)", "cell": {"name": "cell 2, site 119", "atoms_with_no_defect": "In12 Ga12 Zn48 O84", "side_Å": 12.43, "film's_density_g/cm³": 5.7}, "charge": "−1", "hydrogen_is": "a hydroxyl", "atoms_within_4_Å_of_the_defect_or_described_below,_by_their_numbers_in_this_cell,_xyz_in_Å": "H 156: 0.00 0.00 0.00; O 119: 0.07 0.30 0.92; In 0: 1.42 -0.62 -1.81; O 126: -1.57 -0.90 -1.57; Zn 69: 1.49 -0.92 1.77; In 2: 0.40 2.40 0.83; Zn 51: -2.56 -0.35 -0.03; O 137: -0.25 2.43 -1.29; O 94: 0.98 -2.53 0.73; O 111: 2.52 2.27 0.59; O 114: -2.92 -0.09 1.84; Ga 13: -2.03 2.28 -1.67; O 79: 0.17 -0.53 3.44; O 154: -1.62 2.76 1.51; Zn 45: -1.65 -1.12 2.94; O 155: -3.28 1.38 -0.71; O 113: 3.38 -0.03 1.66; Zn 29: -1.75 -2.75 -2.11; O 124: 0.79 -0.68 -3.81; Zn 54: -2.70 -0.16 -2.92", "about_this_form": ["In r²SCAN this form's highest filled level lies over the conduction edge or within 0.3 eV of it, so in a larger cell the band may take its electrons.", "Its H is bonded as at charge +1, and metals nearby trap the two further electrons. Except in Ga-rich films with no In, such forms nearly always lie over their site's form at +1 in HSE06, even with the Fermi level at the conduction edge."], "atoms": [{"line": "O 1s of atom 119", "is": "a hydroxyl's O", "neighbours_(and_how_many_O_each_metal_has)": "Zn at 2.06 Å (5 O), In at 2.12 Å (6 O); H at 0.971 Å", "from_the_defect_Å": 0.97, "in_the_perfect_film": "Zn at 2.08 Å (4 O), Zn at 2.12 Å (5 O), In at 2.15 Å (6 O), In at 2.18 Å (6 O)", "moved_from_there_Å": 0.54, "initial-state_shift_in_r²SCAN_eV": -0.12, "of_which_the_change_from_the_perfect_film_eV": 0.15, "shift_with_the_hole_eV": {"r²SCAN": 0.25, "LAK": 0.35, "HSE06": 0.18}}, {"line": "In 3d of atom 0", "is": "a metal with a share of the trapped electrons", "neighbours": "O at 2.10, 2.33 and 2.34 Å; nearest metal Zn at 3.21 Å", "from_the_defect_Å": 2.38, "in_the_perfect_film": "O at 2.18, 2.18, 2.18, 2.19, 2.37 and 2.38 Å; nearest metal Zn at 3.08 Å", "moved_from_there_Å": 0.77, "s_electrons_gained_in_r²SCAN": 0.35, "initial-state_shift_in_r²SCAN_eV": 0.06, "of_which_the_change_from_the_perfect_film_eV": -0.32, "shift_with_the_hole_eV": {"r²SCAN": -0.74, "LAK": -0.74, "HSE06": -0.86}}], "other_atoms_within_4_Å": {"columns": "the atom (and its neighbours), its distance from the defect in Å, its initial-state shift in r²SCAN, and the change in that from the perfect film, in eV", "rows": ["O 126 (Zn3, was InZn3) 2.39 -0.49 -0.46", "Zn 69 (5 O) 2.49 -0.46 -0.13", "In 2 (6 O) 2.57 -0.53 -0.15", "Zn 51 (4 O) 2.59 -0.11 -0.17", "O 137 (InGaZn) 2.76 0.05 0.01", "O 94 (GaZn2, was InGaZn2) 2.81 -0.69 -0.62", "O 111 (In3Zn) 3.44 -0.35 -0.07", "O 114 (GaZn3, was GaZn2) 3.45 -0.11 0.00", "Ga 13 (4 O) 3.48 -0.22 -0.01", "O 79 (InZn3) 3.49 -0.46 -0.27", "O 154 (In2Ga) 3.54 -0.34 -0.07", "Zn 45 (4 O) 3.55 -0.52 -0.05", "O 155 (GaZn2, was GaZn3) 3.63 -0.28 -0.30", "O 113 (In3Zn) 3.76 -0.21 0.10", "Zn 29 (4 O) 3.88 -0.38 -0.22", "O 124 (InGaZn) 3.95 -0.25 -0.01", "Zn 54 (4 O, was 5 O) 3.98 -0.16 -0.07"]}, "initial-state_shifts_in_r²SCAN_of_the_cell's_83_O_other_than_a_hydroxyl's": {"mean_change_from_the_perfect_film_of_the_10_within_4_Å_eV": -0.17, "greatest_eV": {"here": 1.29, "at_the_same_sites_in_the_perfect_film": 1.3}, "number_over_+0.8_eV": {"here": 4, "at_the_same_sites_in_the_perfect_film": 3}}, "rough_addition_to_the_shifts_beside_the_defect_if_it_were_alone,_with_no_background_or_free_carriers,_as_a_point_charge_in_the_film's_calculated_static_permittivity_eV": -0.22, "mean_seconds_for_one_hole_on_16_vCPUs,_with_the_last_two_starting_from_r²SCAN's_orbitals": {"the start in PBEsol": 200, "r²SCAN": 286, "LAK": 348, "HSE06": 2612}, "run_times": ["r²SCAN ground state, with core levels and field gradients, in VASP, 2 runs (156 to 157 atoms): 633 to 669 s each on 16 vCPUs (AMD EPYC).", "single points with a core hole in r²SCAN, then LAK, then HSE06, in VASP, 2 runs (157 atoms): 3,005 to 3,887 s each on 16 vCPUs (AMD EPYC, Intel Xeon).", "LAK ground state, with core levels and field gradients, in VASP (157 atoms): 440 s on 16 vCPUs (AMD EPYC).", "HSE06 ground state, with core levels and field gradients, in VASP (157 atoms): 4,417 s on 16 vCPUs (Intel Xeon)."]}